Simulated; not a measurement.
{"formula": "Mg4CuIn3", "space_group": "P4/mmm", "property": "Bader charges", "method": {"name": "r²SCAN, with Bader's analysis of the density", "program": "our DFT code", "known_error": "In our tests on over 100 crystals, our DFT code's and VASP's mean charges of an element differed by 0.01 e in the median, and by about 0.3 e at most, in perchlorates, where our DFT code's match a calculation with all the electrons."}, "notes": ["Sites are numbered by element in the order of the structure's list, and are given only where an element's atoms differ by 0.05 e or more.", "A Bader charge is not an oxidation state: in a salt it's usually smaller, and in an alloy it also counts how the atoms share the space.", "Our own script averages the atoms' charges, and gives any maximum of the density on a bond between two like atoms of a non-metal or metalloid to those atoms.", "Electrons between the atoms, as in an electride, count as an atom's unless the density has a maximum there."], "structure": {"cell": {"a": 3.204, "c": 16.202}, "sites": [["Mg", "2g", 0, 0, 0.0934], ["Mg", "2g", 0, 0, 0.3645], ["Cu", "1c", 0.5, 0.5, 0], ["In", "1d", 0.5, 0.5, 0.5], ["In", "2h", 0.5, 0.5, 0.2294]], "relaxed_in": "r²SCAN", "starting_structure": "a calculated one from the Alexandria database"}, "values": {"mean_charges_e": {"Mg": 1.47, "Cu": -1.93, "In": -1.32}, "charges_of_unlike_sites_e": {"Mg1": 1.52, "Mg2": 1.43, "In1": -1.42, "In2": -1.27}, "mean_basin_volumes_Å3": {"Mg": 7.4, "Cu": 28.9, "In": 35.9}}, "ground_state": {"method": "r²SCAN", "program": "our DFT code", "energy_above_hull_meV_per_atom": 27, "magnetic_order": "none"}, "run_times": {"this_property": ["Our DFT code, r²SCAN single point with Bader charges (8 atoms, 512 k-points): 20 s on 4 vCPUs (AMD EPYC)."]}}